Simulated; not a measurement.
{"property": "core-level binding energies and their shifts (XPS)", "surface": "Si(110), with one H on each top Si atom", "species": "C2H4 (ethylene), after a reaction on the surface. It has become C2H5 (with H from the slab, bonded to the surface's Si). Within the slab 1 Si–H bond opened.", "structure_from": "r²SCAN+rVV10 in our DFT code relaxed it, after a search with a learned potential. That search was for the whole adsorbate and met this product on the way, so other products may lie lower, and the barrier to it wasn't calculated. In that functional it lies at -1.57 eV from the clean slab and the free adsorbate.", "series": ["Core levels of the products of the adsorption of C2H4 on H-ended Si, changing the face"], "slab": "The slab was cut from the bulk crystal, with 5 atomic layers and an H-capped back. The lowest layer and its H are held. Here its cell has 60 Si, 28 H and 2 C in all, on 1.25 nm², which makes 0.80 of the added species per nm².", "definition": "A binding energy is the energy that takes one electron out of that atom's core shell, with the other electrons relaxed and the nuclei held, as in the main line of an X-ray photoelectron spectrum (XPS). It counts from the clean face's vacuum level, with the substrate's own lines held where they are on the clean face, as spectra are aligned in practice. A measured spectrum counts from the sample's Fermi level, and so lies several eV lower, so it's the distances between the lines here, the substrate's included, that compare with one. A shift is this line less the other, so that a positive one is a higher binding energy. Its initial-state part is the change in the depth of the shell's Kohn–Sham level without a hole, and its final-state part is the rest, which is negative where the hole is better screened. Satellites, multiplets and vibrations are left out.", "method": "Plane-wave PAW DFT in VASP 6.6.1, in r²SCAN, HSE06 and PBEsol, all on that one structure, with a cutoff of 450 eV, real-space projectors, Gaussian smearing of 0.05 eV, a shifted 2×2 mesh, and the Coulomb kernel cut off across the vacuum. The PAW files are Si_GW, H and C. Each energy is the difference of two self-consistent total energies, with and without the hole (ΔSCF). The hole is spherical and has no spin, and the rest of the core is frozen. The runs have no spin. The electron leaves the slab. Our own classical correction turns the thin slab, with a hole in every cell, into a thick solid with one hole. It treats the hole as a charge in a layered dielectric (after Komsa and Pasquarello, Phys. Rev. Lett. 110, 095505, 2013), whose permittivity is the slab's own answer to a field in r²SCAN. With a hole the bands' fillings are held, with few or no empty bands, so VASP's warnings of too few bands and of their order are expected. The energy is minimised until a step gains under 3 meV, or for at most 16 steps (twice, if those still gain over 30), in PBEsol from the ground state's orbitals, and then in each other functional from the last one's. That aims at the state which grows out of the ground state, though where the hole pulls an empty level down, electrons can drift into it. HSE06 took one point of that mesh, plus r²SCAN's change from there to the whole mesh. Charges are Bader's, from critic2, and count the hole's own. They're only a rough guide to a shift, since a hole makes its atom's basin swell, and the border between two atoms of one element moves easily. So a species' gain of Bader electrons overstates what the hole draws from the slab, most of all where its atom is bonded to the surface. A bond here is a distance within about 0.4 Å of the sum of two covalent radii.", "scale": "The calculation gives only differences, so each functional is made to match one measured line of each element, which no shift depends on: C 1s at 290.84 eV in CH4 gas (as given by Wang and Chong, 2025); Si 2p3/2 at 107.1 eV in SiH4 gas (our estimate from the 107.3 eV that Ozaki et al., 2016 give for Si 2p, which we take for the doublet's centre).", "known_errors": "Our lab check was on bare and ended faces of Si, Ge, diamond and SiC, small organic molecules on Si and Ge, and bare III–V faces. r²SCAN missed 31 measured shifts between two lines of one element in one sample by 0.12 eV on average, or 25% of their mean size (HSE06 by 0.12 eV and PBEsol by 0.14 eV), and by 0.6 at most, and had the right sign in 24 of the 25 of 0.2 eV or more. It missed 6 distances between lines of unlike elements by 0.17 eV on average, or 0.06% (HSE06 by 0.16 eV and PBEsol by 0.24 eV), and by 0.3 at most. In a change of those from one species or surface to another it missed by 0.23 eV, or 25% of the changes' mean size. That met our own marks. On the molecules by which we chose the PAW files, r²SCAN's shifts differed on average from those of all-electron PySCF, whose whole core relaxes, by 0.05 eV for C (1%; 10 molecules; 0.03 eV in the final-state part alone) and 0.18 eV for Si (7%; 6 molecules; 0.11 eV in the final-state part alone). In tests on a few insulators and semiconductors, a line moved by 0.03 eV on average and 0.16 at most with the holes twice as far apart, at the same coverage (21 holes, in PBEsol); by 0.03 eV on average and 0.10 at most with a thicker slab (9 holes, in PBEsol); by 0.01 eV on average and 0.08 at most with a finer k-mesh (15 holes, in PBEsol); by 0.03 eV on average and 0.13 at most with a cutoff of 600 eV and exact projectors (9 holes, in r²SCAN). No shift of a surface species from a free molecule was checked against measurements, and such a one also has the error of the face's vacuum level. The lines are for this coverage, and include the field of the species in the other cells. In three PBEsol tests outside metals, a quarter of the coverage moved a line by 0.14 to 0.37 eV, or 14 to 27% of the species' change to the vacuum level. A line also depends on its structure: bonds 0.02 Å shorter moved one molecule's Hf 4f by 0.22 eV.", "substrate": {"about": "Its own lines are of a hole on one atom near the clean slab's middle, which is only 4 Å under its outermost atoms, moved by their initial-state shifts to the mean of that element's atoms there.", "binding_energy_eV": {"Si 2p3/2": {"r²SCAN": 103.88, "HSE06": 103.96, "PBEsol": 104.03}}, "electronic_permittivity_in_the_slab's_middle_in_r²SCAN": 10.6, "change_of_the_vacuum_level_from_the_clean_face's_in_r²SCAN_eV": -0.16}, "lines": [{"line": "C 1s", "atom": "C1", "which_is": "C in C2H5, bonded to 2 H and C, and to Si of the surface", "atoms_like_it_with_itself": 1, "bond_lengths_ang": {"H": [1.09, 1.09], "C": [1.53], "surface Si": [1.9]}, "height_over_the_clean_face's_outermost_heavy_atom_ang": 1.7, "binding_energy_eV": {"r²SCAN": 288.57, "HSE06": 288.59, "PBEsol": 288.64}, "shifts": [{"from": "free C2H4's C bonded to 2 H and C", "eV": {"r²SCAN": -2.26, "HSE06": -2.26, "PBEsol": -2.29}, "initial-state_part_in_r²SCAN_eV": 0.16, "final-state_part_in_r²SCAN_eV": -2.42}], "in_r²SCAN": {"bader_charge_without_and_with_the_hole_e": [-0.66, -1.38], "species'_gain_of_bader_electrons_with_the_hole": 0.32, "correction_for_the_hole's_images_already_included_eV": 2.51}}, {"line": "C 1s", "atom": "C2", "which_is": "C in C2H5, bonded to 3 H and C", "atoms_like_it_with_itself": 1, "bond_lengths_ang": {"H": [1.09, 1.09, 1.09], "C": [1.53]}, "height_over_the_clean_face's_outermost_heavy_atom_ang": 2.9, "binding_energy_eV": {"r²SCAN": 289.43, "HSE06": 289.43, "PBEsol": 289.42}, "shifts": [{"from": "free C2H4's C bonded to 2 H and C", "eV": {"r²SCAN": -1.4, "HSE06": -1.42, "PBEsol": -1.51}, "initial-state_part_in_r²SCAN_eV": 0.12, "final-state_part_in_r²SCAN_eV": -1.52}], "in_r²SCAN": {"bader_charge_without_and_with_the_hole_e": [0.12, -1.1], "species'_gain_of_bader_electrons_with_the_hole": 0.2, "correction_for_the_hole's_images_already_included_eV": 2.82}}, {"line": "Si 2p3/2", "atom": "Si3", "which_is": "surface Si bonded to 3 Si, and to C of the species", "atoms_like_it_with_itself": 1, "bond_lengths_ang": {"Si": [2.35, 2.35, 2.37], "species C": [1.9]}, "height_over_the_clean_face's_outermost_heavy_atom_ang": 0.1, "binding_energy_eV": {"r²SCAN": 104.03, "HSE06": 104.09, "PBEsol": 104.15}, "shifts": [{"from": "the substrate's own line", "eV": {"r²SCAN": 0.14, "HSE06": 0.13, "PBEsol": 0.12}, "initial-state_part_in_r²SCAN_eV": -0.15, "final-state_part_in_r²SCAN_eV": 0.29}], "in_r²SCAN": {"bader_charge_without_and_with_the_hole_e": [0.76, -0.8], "correction_for_the_hole's_images_already_included_eV": 2.27}}], "agreement_of_the_functionals": {"shifts_whose_sign_they_agree_on": 3, "shifts_whose_sign_they_disagree_on": 0, "their_mean_span": "0.05 eV, or 4% of the shifts' mean size"}, "clean_face's_top_atoms'_binding_energies_in_r²SCAN_eV": ["Si bonded to H and 3 Si, 0.0 Å deep: 104.13", "Si bonded to 4 Si, 1.9 Å deep: 103.92"], "structure": {"about": "In Å, with z along the outward normal. The atoms with lines are numbered, and the rest of the species and the slab's nearest atoms follow.", "cell_ang": [[11.531, 0.0, 0.0], [0.0, 10.872, 0.0], [0.0, 0.0, 23.0]], "atoms": ["C1 0.00 0.00 0.00", "C2 -0.22 -0.90 1.21", "Si3 -0.04 -0.95 -1.64", "H 0.49 -1.73 1.24", "H -1.22 -1.34 1.21", "H -0.12 -0.34 2.14", "H -0.75 0.80 -0.03", "H 0.97 0.50 0.07", "H -2.04 2.37 -0.48", "H 1.92 2.36 -0.48", "Si -1.97 -2.29 -1.72", "Si 1.87 -2.30 -1.73", "Si -0.05 0.43 -3.57", "H -2.01 -3.20 -0.53", "H 1.92 -3.20 -0.53", "H 3.77 -0.07 -0.50", "Si -1.99 3.20 -1.72", "H -3.87 -0.06 -0.49", "Si 1.88 3.20 -1.72"]}, "run_times": ["the ground state of a slab in VASP, in PBEsol and then r²SCAN, with its answer to a field (90 atoms): 385 s on 16 vCPUs (Intel Xeon).", "the ground state of a slab in VASP, in PBEsol and then r²SCAN and then HSE06 (90 atoms): 369 s on 16 vCPUs (Intel Xeon).", "a core hole of a slab in VASP, in PBEsol and then r²SCAN, 3 runs (90 atoms): 184 to 318 s each on 16 vCPUs (AMD EPYC, Intel Xeon).", "a core hole of a slab in VASP, in PBEsol and then r²SCAN and then HSE06, 3 runs (90 atoms): 263 to 391 s each on 16 vCPUs (AMD EPYC, Intel Xeon)."]}